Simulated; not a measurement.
{"material": "amorphous Al₀.₉Zr₀.₁O₁.₃₃N₀.₁₅ on SiGe", "family": "amorphous insulators on silicon, germanium and other cubic channels", "design": {"channel": "SiGe", "host": "Al", "guest": "Zr", "share": 0.1, "nitrogen": 0.1}, "what": "one cell of amorphous Al₀.₉Zr₀.₁O₁.₃₃N₀.₁₅", "formula": "Al45Zr5N7O67", "method": "Quenched from the melt with the learned potential PET-MAD, which also gave the vibrations, and relaxed with its cell in r²SCAN (our DFT code). The gap with vibrations is from one snapshot, so its difference from the gap at rest is noisy. A gap is at Γ. It passes over one filled level for every 20 anions, and up to as many empty ones that are spread over fewer than ten atoms. Our DFT code is version 0.2.0, and VASP is version 6.6.1, in our patched build r10. PET-MAD gives forces in two ways, as the gradient of its energy and by a quicker direct prediction, which needn't agree with it. This cell was quenched with the gradient, and the glasses in the method's own check against measurements with the direct forces. The optical permittivity is from r²SCAN in VASP.", "check_against_measurements": {"summary": "This method failed its check, against internal photoemission from one group on 12 channels and photoemission from seven groups on silicon. Between channels, a change in the insulator's conduction edge over the channel's valence edge was 0.68 eV off (root mean square), where 0.5 was allowed and predicting no change gives 0.70. A change of insulator was 0.69 eV off for electrons, against 0.64, and 0.87 for holes, against 0.92. Without silica, both were about twice as far off as predicting no change. Against internal photoemission, the conduction edges of insulators other than silica lay 0.5 eV too low on silicon, on average, and 0.5 eV too high on germanium. Barriers for holes were 0.7 eV too high on average, and Al₂O₃'s and HfO₂'s on silicon 0.9 to 2.3 eV too high. Nine of the alloy channels weren't compared, SiGe among them. The channel's gap, which the barrier for electrons subtracts, is unchecked, as are the density, the permittivity and the bonds.", "properties": {}}, "caveats": ["By our own rule, a cell is partly crystallised if its cations' strongest Bragg peak is over half a perfect crystal's. Glassy ones have 0.15 to 0.4 of it, and some lie between.", "The hybrid's gaps of these glasses can miss those of real films by about 2 eV either way. Silica's is 9.9 eV against a measured 8.9 (Afanas'ev and Stesmans, 2000)."], "quench_ps": 13.8, "partly_crystallised": false, "density_g_cm3": 3.45, "optical_permittivity_zz": 3.2, "gap_ev": {"r2scan": 4.241, "hse06": 5.245, "dielectric_dependent_pbe0": 6.574, "dielectric_dependent_pbe0_with_vibrations": 6.498}, "cations": {"Al": {"anions_around": 4.489, "median_bond_angstrom": 1.818}, "Zr": {"anions_around": 7.0, "median_bond_angstrom": 2.18}}, "largest_force_left_ev_angstrom": 0.05, "structure_from_learned_potential": {"lattice_angstrom": [[11.101, 0.0, 0.0], [0.0, 11.101, 0.0], [0.0, 0.0, 11.101]], "sites_fractional": [["Zr", 0.6565, 0.4282, 0.6278], ["O", 0.4763, 0.6948, 0.4488], ["N", 0.8609, 0.2036, 0.9241], ["O", 0.6028, 0.6621, 0.2378], ["O", 0.061, 0.1158, 0.0514], ["O", 0.4271, 0.8299, 0.2466], ["O", 0.7931, 0.4921, 0.2466], ["Al", 0.0104, 0.3867, 0.5256], ["O", 0.6887, 0.4234, 0.0224], ["O", 0.6771, 0.0861, 0.8256], ["O", 0.8563, 0.7391, 0.7281], ["N", 0.6578, 0.2737, 0.2665], ["O", 0.2835, 0.2266, 0.0307], ["O", 0.5691, 0.3079, 0.829], ["Al", 0.4231, 0.515, 0.7877], ["O", 0.3499, 0.8029, 0.8963], ["Al", 0.4613, 0.5845, 0.19], ["Al", 0.8445, 0.5073, 0.4021], ["Zr", 0.3377, 0.8531, 0.0745], ["Al", 0.4788, 0.9482, 0.3538], ["O", 0.3196, 0.6182, 0.2602], ["Al", 0.635, 0.7001, 0.4164], ["Al", 0.8696, 0.9276, 0.1866], ["Al", 0.9827, 0.3255, 0.9079], ["Al", 0.908, 0.1652, 0.0805], ["Zr", 0.1735, 0.2102, 0.6642], ["Al", 0.2612, 0.9014, 0.7991], ["O", 0.3992, 0.4282, 0.9233], ["O", 0.7568, 0.9228, 0.9401], ["Al", 0.7568, 0.3668, 0.165], ["Al", 0.0078, 0.5489, 0.0174], ["Al", 0.0456, 0.3838, 0.2297], ["O", 0.0883, 0.228, 0.8368], ["O", 0.1425, 0.8008, 0.7513], ["Al", 0.154, 0.6564, 0.81], ["Zr", 0.6717, 0.7189, 0.7227], ["Al", 0.2495, 0.1864, 0.3622], ["O", 0.9864, 0.4155, 0.3719], ["O", 0.6292, 0.8757, 0.6067], ["O", 0.4852, 0.4699, 0.373], ["Al", 0.768, 0.6467, 0.2128], ["O", 0.2741, 0.5617, 0.7644], ["Al", 0.0718, 0.8362, 0.9839], ["N", 0.284, 0.149, 0.5217], ["Al", 0.118, 0.919, 0.354], ["O", 0.8836, 0.0497, 0.7005], ["Al", 0.3331, 0.7425, 0.3834], ["N", 0.8062, 0.6725, 0.3761], ["O", 0.7176, 0.5224, 0.7736], ["O", 0.5615, 0.8636, 0.8117], ["Al", 0.1915, 0.1367, 0.1415], ["Al", 0.2579, 0.3418, 0.9238], ["O", 0.942, 0.848, 0.068], ["Al", 0.2022, 0.5368, 0.6204], ["Al", 0.9421, 0.6389, 0.6387], ["O", 0.7533, 0.3919, 0.4706], ["O", 0.1122, 0.9509, 0.5107], ["O", 0.6323, 0.8586, 0.3725], ["O", 0.4798, 0.4293, 0.1468], ["Al", 0.801, 0.7849, 0.0072], ["O", 0.467, 0.4731, 0.6371], ["O", 0.0741, 0.5386, 0.1709], ["Al", 0.4315, 0.5484, 0.496], ["Al", 0.2637, 0.9827, 0.5612], ["O", 0.5435, 0.0476, 0.4586], ["O", 0.0676, 0.6754, 0.9388], ["O", 0.163, 0.2742, 0.2482], ["O", 0.6896, 0.6935, 0.9277], ["Al", 0.4995, 0.3425, 0.2814], ["Al", 0.8997, 0.7959, 0.4278], ["O", 0.6592, 0.6165, 0.5657], ["O", 0.8515, 0.6271, 0.0615], ["O", 0.0697, 0.577, 0.7039], ["O", 0.1714, 0.0579, 0.2911], ["O", 0.4019, 0.2254, 0.3345], ["Al", 0.761, 0.5392, 0.9307], ["O", 0.2814, 0.6069, 0.5075], ["O", 0.9924, 0.2389, 0.5791], ["Al", 0.5089, 0.9468, 0.6818], ["O", 0.5635, 0.0065, 0.225], ["Al", 0.688, 0.2547, 0.4255], ["O", 0.9655, 0.8857, 0.3082], ["O", 0.3572, 0.905, 0.6693], ["Al", 0.8369, 0.0349, 0.8564], ["O", 0.4405, 0.6709, 0.0558], ["O", 0.1755, 0.7768, 0.1061], ["O", 0.9081, 0.4673, 0.9155], ["Al", 0.5057, 0.7422, 0.9248], ["O", 0.1165, 0.4151, 0.9651], ["Al", 0.7154, 0.2385, 0.8432], ["O", 0.7618, 0.1286, 0.4888], ["O", 0.3137, 0.2676, 0.7809], ["Al", 0.6944, 0.9693, 0.4894], ["N", 0.8077, 0.0741, 0.1659], ["O", 0.7492, 0.8131, 0.1632], ["Al", 0.5328, 0.3615, 0.0062], ["O", 0.7688, 0.2845, 0.6965], ["O", 0.5643, 0.2845, 0.524], ["N", 0.5575, 0.2017, 0.0543], ["O", 0.5385, 0.8749, 0.036], ["O", 0.1747, 0.7695, 0.3382], ["O", 0.9207, 0.3192, 0.1412], ["O", 0.001, 0.7475, 0.541], ["O", 0.9121, 0.5089, 0.5578], ["Al", 0.4148, 0.1297, 0.0391], ["Al", 0.8502, 0.1745, 0.6126], ["O", 0.1912, 0.9449, 0.9482], ["Al", 0.6493, 0.1305, 0.1765], ["Al", 0.6007, 0.9783, 0.9203], ["O", 0.3403, 0.9075, 0.4348], ["Al", 0.4587, 0.1911, 0.7946], ["O", 0.5113, 0.6417, 0.8002], ["N", 0.1656, 0.0336, 0.724], ["Al", 0.1737, 0.6617, 0.2174], ["O", 0.4854, 0.1071, 0.6662], ["O", 0.1609, 0.3921, 0.5767], ["Zr", 0.0014, 0.9076, 0.6577], ["Al", 0.0976, 0.0684, 0.885], ["Al", 0.5897, 0.8426, 0.1944], ["O", 0.3244, 0.0321, 0.1253], ["O", 0.4431, 0.0625, 0.8947], ["Al", 0.4557, 0.1695, 0.5135], ["O", 0.9833, 0.9521, 0.8672], ["O", 0.8437, 0.9112, 0.5167]]}, "structure_after_r2scan": {"lattice_angstrom": [[10.979, 0.124, -0.08], [0.124, 10.928, 0.227], [-0.08, 0.227, 11.4]], "sites_fractional": [["Zr", 0.6566, 0.425, 0.6294], ["O", 0.4766, 0.6929, 0.4458], ["N", 0.8643, 0.2095, 0.9193], ["O", 0.6021, 0.6652, 0.2395], ["O", 0.0623, 0.1179, 0.0477], ["O", 0.4249, 0.8323, 0.2458], ["O", 0.7916, 0.4901, 0.2535], ["Al", 0.0168, 0.3827, 0.5236], ["O", 0.6818, 0.4304, 0.0322], ["O", 0.6767, 0.0928, 0.8265], ["O", 0.8589, 0.7374, 0.7244], ["N", 0.6537, 0.2733, 0.2701], ["O", 0.2826, 0.232, 0.0278], ["O", 0.5756, 0.3166, 0.7954], ["Al", 0.4299, 0.5092, 0.7856], ["O", 0.3536, 0.803, 0.8946], ["Al", 0.4608, 0.5904, 0.1963], ["Al", 0.8446, 0.5039, 0.4045], ["Zr", 0.3374, 0.8529, 0.0669], ["Al", 0.4805, 0.9489, 0.3527], ["O", 0.3192, 0.6198, 0.2641], ["Al", 0.6374, 0.6991, 0.4212], ["Al", 0.8682, 0.9289, 0.1863], ["Al", 0.987, 0.3318, 0.8998], ["Al", 0.9083, 0.1704, 0.0752], ["Zr", 0.1809, 0.2082, 0.6647], ["Al", 0.2574, 0.895, 0.7944], ["O", 0.4074, 0.4259, 0.9241], ["O", 0.7578, 0.9221, 0.9401], ["Al", 0.7558, 0.3683, 0.1721], ["Al", 0.0058, 0.5507, 0.0208], ["Al", 0.0419, 0.3833, 0.2321], ["O", 0.0928, 0.2327, 0.8325], ["O", 0.1417, 0.792, 0.7489], ["Al", 0.148, 0.6451, 0.8152], ["Zr", 0.673, 0.716, 0.7247], ["Al", 0.2461, 0.1831, 0.3589], ["O", 0.9894, 0.4116, 0.3731], ["O", 0.628, 0.8755, 0.6102], ["O", 0.484, 0.4694, 0.3777], ["Al", 0.7686, 0.6479, 0.2176], ["O", 0.2756, 0.5565, 0.7657], ["Al", 0.0693, 0.839, 0.9858], ["N", 0.2794, 0.1464, 0.5177], ["Al", 0.1141, 0.9206, 0.3546], ["O", 0.879, 0.0419, 0.7018], ["Al", 0.3323, 0.7455, 0.3781], ["N", 0.8078, 0.6711, 0.3768], ["O", 0.7212, 0.52, 0.7757], ["O", 0.5634, 0.8645, 0.8127], ["Al", 0.1929, 0.1397, 0.1379], ["Al", 0.2608, 0.3458, 0.9164], ["O", 0.9436, 0.8488, 0.0753], ["Al", 0.2012, 0.5394, 0.6241], ["Al", 0.9386, 0.6305, 0.6391], ["O", 0.7501, 0.3917, 0.4721], ["O", 0.1101, 0.9458, 0.5087], ["O", 0.6333, 0.8596, 0.3785], ["O", 0.4697, 0.4342, 0.1573], ["Al", 0.8022, 0.7836, 0.0141], ["O", 0.4679, 0.4786, 0.6359], ["O", 0.0763, 0.5368, 0.17], ["Al", 0.4268, 0.5472, 0.4944], ["Al", 0.2628, 0.977, 0.5545], ["O", 0.5417, 0.0484, 0.4566], ["O", 0.064, 0.6787, 0.9393], ["O", 0.1639, 0.2746, 0.2421], ["O", 0.6922, 0.6933, 0.9292], ["Al", 0.4942, 0.3441, 0.2891], ["Al", 0.9007, 0.7933, 0.43], ["O", 0.6654, 0.6191, 0.5698], ["O", 0.8533, 0.6272, 0.071], ["O", 0.0658, 0.566, 0.7114], ["O", 0.1725, 0.0561, 0.2874], ["O", 0.399, 0.2251, 0.3387], ["Al", 0.756, 0.5368, 0.932], ["O", 0.277, 0.6095, 0.5088], ["O", 0.9991, 0.232, 0.5771], ["Al", 0.5052, 0.9435, 0.6818], ["O", 0.5621, 0.008, 0.2241], ["Al", 0.6843, 0.2561, 0.4277], ["O", 0.9596, 0.8898, 0.3126], ["O", 0.3544, 0.898, 0.6666], ["Al", 0.8379, 0.0345, 0.8564], ["O", 0.4425, 0.6723, 0.0585], ["O", 0.1771, 0.7747, 0.1041], ["O", 0.9055, 0.471, 0.9232], ["Al", 0.5084, 0.7392, 0.9252], ["O", 0.1196, 0.4235, 0.9542], ["Al", 0.7205, 0.2453, 0.8337], ["O", 0.7626, 0.1274, 0.4921], ["O", 0.3187, 0.2725, 0.7797], ["Al", 0.6932, 0.9682, 0.4924], ["N", 0.8071, 0.0798, 0.1602], ["O", 0.7474, 0.8155, 0.164], ["Al", 0.5261, 0.3714, 0.0274], ["O", 0.7808, 0.2846, 0.6916], ["O", 0.5615, 0.2834, 0.5248], ["N", 0.5561, 0.2082, 0.0535], ["O", 0.5393, 0.8771, 0.0347], ["O", 0.1704, 0.7702, 0.3338], ["O", 0.9185, 0.3206, 0.1444], ["O", 0.003, 0.7387, 0.5427], ["O", 0.9154, 0.5033, 0.5556], ["Al", 0.4155, 0.1322, 0.034], ["Al", 0.8549, 0.1714, 0.6106], ["O", 0.1937, 0.9426, 0.9437], ["Al", 0.6475, 0.1339, 0.1767], ["Al", 0.6009, 0.9788, 0.9169], ["O", 0.34, 0.9068, 0.4314], ["Al", 0.4678, 0.1949, 0.7873], ["O", 0.5139, 0.6383, 0.8054], ["N", 0.1609, 0.0308, 0.7231], ["Al", 0.1714, 0.6622, 0.2186], ["O", 0.4798, 0.1049, 0.6648], ["O", 0.1651, 0.3936, 0.579], ["Zr", 0.9996, 0.8999, 0.6549], ["Al", 0.0975, 0.0701, 0.8825], ["Al", 0.5858, 0.8438, 0.1924], ["O", 0.3243, 0.032, 0.1185], ["O", 0.4489, 0.0695, 0.8948], ["Al", 0.4522, 0.1693, 0.5117], ["O", 0.9842, 0.9515, 0.874], ["O", 0.8443, 0.9061, 0.5193]]}, "run_times": ["r²SCAN and HSE06 on the channel's crystal in our DFT code (8 atoms): 40 s on 16 vCPUs (AMD EPYC).", "melt and quench of the insulator on the channel with PET-MAD, 10 runs (247 atoms): 675 to 2,429 s each on 16 vCPUs (AMD EPYC, Intel Xeon).", "r²SCAN relaxation of the stack in our DFT code, 10 runs (247 atoms): 156 to 357 s each on 16 vCPUs (AMD EPYC, Intel Xeon).", "melt, quench and vibrations of the glass with PET-MAD, on its energy's gradient, 6 runs (124 atoms): 4,601 to 4,819 s each on 4 vCPUs (AMD EPYC).", "r²SCAN relaxation of the glass in our DFT code, 6 runs (124 atoms): 85 to 219 s each on 16 vCPUs (AMD EPYC, Intel Xeon).", "levels of the glass in our DFT code, once with HSE06 and twice with dielectric-dependent PBE0, 6 runs (124 atoms): 155 to 206 s each on 16 vCPUs (AMD EPYC)."]}